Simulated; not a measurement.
{"molecule": "VOCl", "what": "The cross section and rate for the ionisation of chlorooxovanadium by electrons, with its polarisability, in the gas", "formula": "ClOV", "about": "Each species is calculated as one molecule in vacuum, in its lowest form found. Molecules are chosen to fill series, and some have never been made.", "series": ["The ions of MOCl, in the gas", "The ions of V(O)X, in the gas", "The ions of VOₙCl, in the gas", "The ions of VOClₙ, in the gas"], "method": {"structure": "The lowest form found of the neutral, a triplet, from starts that the learned potential OrbMol-v2 proposed. It was relaxed in ωB97X-D3(BJ), in PySCF.", "cross_section": "The binary-encounter-Bethe (BEB) model of Kim and Rudd (Phys. Rev. A 50, 3954), a formula with no fitted constant, on the binding and kinetic energies of Hartree–Fock orbitals from PySCF 2.15.1. Those are in def2-TZVP. The level with the largest share (54%) of the orbital that ωB97X-D3(BJ)'s ion lacks is moved to ωB97M-V's vertical ionisation energy, as is any that lies above that, and the others keep Hartree–Fock's energies, which are often too deep. The rates depend strongly on those levels, so they're rougher than the peak. It's the total over all the ions that a collision gives, but leaves out excitation followed by autoionisation. Orbitals of like energies are listed together. Atoms beyond Ne have that basis uncontracted, and SBKJC core potentials, after Huo and Kim (Chem. Phys. Lett. 319, 576). Ionisation from those cores is left out.", "on_G₀W₀'s_levels": "The same sum, on ωB97X-D3(BJ)'s orbitals in that basis, with their binding energies from PySCF's G₀W₀ (density-fitted, by analytic continuation), and with no level moved. Each estimates a band of the photoelectron spectrum, without spin–orbit coupling, though beyond about 20 eV a real band often breaks up into satellites. Levels that DFT puts deeper than 40 eV only keep DFT's energies, and are marked so. A level's make-up is Löwdin's, in the free atoms' orbitals. Each spin has levels of its own, which only roughly stand for the ion's multiplets.", "dipole_and_polarisability": "ωB97M-V without its VV10 term, in PySCF, with all electrons in x2c-TZVPPall and diffuse functions. The polarisability is the electronic part alone, from the dipole in small static fields."}, "checks_against_measurements": ["On 1 measured peak cross section of a transition metal's compound, BEB on Hartree–Fock's levels is off by 0.30 Å² (2.0%), but that is too few to judge. BEB on G₀W₀'s levels is off by 9.7%.", "The rates, and the cross sections away from the peak, aren't checked.", "On 23 measured first photoelectron bands of transition metals' compounds (mostly closed shells), G₀W₀ is off by a mean of 0.25 eV (2.6%) and at most 0.7 eV, which passes the limit of 5% that was set beforehand. Their deeper levels aren't checked.", "On 16 measured polarisabilities (of hydrides, halides, three metallocenes and OsO4), ωB97M-V is off by a mean of 0.31 Å³ (3.6%), which passes the limit of 6% that was set beforehand, as do its trends. It had no case like this one, so this counts as unchecked."], "doubts": ["Some of these results are doubtful; see the notes after them."], "vertical_ionisation_energy_eV": {"ωB97M-V": 9.5, "PBE0-D3(BJ)": 9.43, "r²SCAN-D4": 9.01, "B2GP-PLYP-D3(BJ)": 9.77, "CCSD(T)": 9.2}, "Hartree–Fock_orbitals_[binding_eV,kinetic_eV,electrons]": [[11.4, 47.1, 1], [11.7, 34.6, 1], [11.9, 22.3, 2], [12.2, 51.8, 1], [12.8, 27.9, 1], [13.4, 104.1, 2, "moved to the ionisation energy"], [13.5, 73.2, 1], [13.7, 61.1, 1], [14.1, 58.4, 1], [15.1, 61.3, 2], [16.8, 74.5, 1], [28.2, 15.7, 2], [31.9, 82.6, 1], [34.9, 88.3, 1], [51.6, 73.7, 2], [55.0, 71.1, 1], [58.3, 72.2, 1], [59.6, 74.3, 2], [85.7, 40.5, 1], [90.9, 40.5, 1], [559.7, 794.5, 2]], "BEB_cross_section_Å²": {"10 eV": 0.0304, "12 eV": 0.205, "15 eV": 1.2, "20 eV": 3.05, "30 eV": 5.42, "50 eV": 7.44, "70 eV": 7.98, "100 eV": 7.95, "200 eV": 6.61, "500 eV": 4.06, "1000 eV": 2.51}, "its_peak": {"eV": 82, "Å²": 8.04}, "BEB_rate_coefficient_for_Maxwellian_electrons_m³_per_s": {"kT = 2 eV": {"value": 1.8e-16, "with_the_methods'_highest_and_lowest_ionisation_energies": [1.7e-16, 2.1e-16]}, "kT = 3 eV": {"value": 1.6e-15, "with_the_methods'_highest_and_lowest_ionisation_energies": [1.5e-15, 1.7e-15]}, "kT = 5 eV": {"value": 1.1e-14, "with_the_methods'_highest_and_lowest_ionisation_energies": [1e-14, 1.1e-14]}, "kT = 10 eV": {"value": 5.5e-14, "with_the_methods'_highest_and_lowest_ionisation_energies": [5.5e-14, 5.6e-14]}}, "on_G₀W₀'s_levels": {"G₀W₀_levels_[binding_eV,kinetic_eV,electrons,make-up]": [[9.4, 115.2, 2, "88% V 3d"], [11.5, 24.2, 1, "92% Cl 3p"], [11.5, 28.3, 1, "88% Cl 3p"], [11.5, 34.7, 2, "80% Cl 3p"], [11.9, 40.9, 2, "63% Cl 3p, 28% O 2p"], [12.9, 64.5, 4, "69% O 2p, 24% V 3d"], [13.5, 59.7, 2, "43% O 2p, 30% Cl 3p"], [23.9, 16.2, 2, "93% Cl 3s"], [28.0, 86.2, 2, "83% O 2s"], [46.8, 73.3, 2, "100% V 3p", "DFT's"], [50.1, 73.0, 4, "97% V 3p", "DFT's"], [75.3, 40.3, 1, "98% V 3s", "DFT's"], [77.6, 40.4, 1, "98% V 3s", "DFT's"], [523.0, 793.8, 2, "100% O 1s", "DFT's"]], "BEB_cross_section_Å²": {"10 eV": 0.0346, "12 eV": 0.269, "15 eV": 1.54, "20 eV": 3.59, "30 eV": 6.18, "50 eV": 8.33, "70 eV": 8.9, "100 eV": 8.82, "200 eV": 7.28, "500 eV": 4.44, "1000 eV": 2.74}, "its_peak": {"eV": 80, "Å²": 8.95}, "BEB_rate_coefficient_for_Maxwellian_electrons_m³_per_s": {"kT = 2 eV": 2.2e-16, "kT = 3 eV": 1.9e-15, "kT = 5 eV": 1.3e-14, "kT = 10 eV": 6.3e-14}, "agreement": "Its first level, at 9.40 eV, is 1% below ωB97M-V's vertical ionisation energy. Its peak is 11% above that on Hartree–Fock's levels, and its rate at kT = 3 eV is 21% above theirs."}, "in_ωB97M-V": {"dipole_moment_D": 2.79, "mean_polarisability_Å³": 6.85}, "atoms_in_ωB97X-D3(BJ)_Å": "V 0.000 0.000 0.000; O -0.506 -1.444 -0.354; Cl 1.640 1.360 0.768", "notes_on_the_results": {"doubts": ["In the reference determinant of B2GP-PLYP-D3(BJ), VOCl⁺ at the neutral's structure is a mixture of spins (⟨S²⟩ is 1.19, against 0.75 for a pure doublet), which makes B2GP-PLYP-D3(BJ) less sure.", "In B2GP-PLYP-D3(BJ), VOCl⁺ at the neutral's structure slid away from the electronic state that it started in."]}, "run_times": ["ωB97X-D3(BJ) relaxations of a neutral species, with its vibrations, and its single points in four functionals and with spin–orbit coupling, and its ions at that structure, its Hartree–Fock orbitals and its dipole in small fields, in PySCF (3 atoms): 450 s on 4 vCPUs (AMD EPYC).", "ωB97X-D3(BJ) single points of a neutral and its cation, with the neutral's Hartree–Fock orbitals and G0W0 levels, in PySCF (3 atoms): 49 s on 4 vCPUs (Intel Xeon)."]}